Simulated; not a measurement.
{"material": "amorphous SiO₂/largely crystalline HfO₂ with an oxide layer of 75% In and 25% Ge", "family": "dipole layers between amorphous silica and largely crystalline hafnia", "design": {"dopant": "Ge", "codopant": "In", "share": 75}, "added_cations_1e14_per_cm2": {"Ge": 1.81, "In": 5.44}, "method": "Learned potentials made this structure. NEP89 quenched the two films, and PET-MAD relaxed them, and then, with every mass set to 25 u, melted the middle of the stack at 5000 K, held it at 3200 K for 4.5 ps, cooled it to 1400 K in 9 ps and then to 100 K, and relaxed it. r²SCAN at 500 eV (PAW, Γ point, dipole correction) then relaxed it for up to 12 steps, towards 0.12 eV/Å. Atoms tagged 0 stayed where the potentials put them, and those tagged 2 moved as one body. The undoped stacks' and crystalline oxides' values were calculated beforehand in the DFT code, with the same PAW files. A threshold shift is the vacuum step of a blank, which is the same stack with a layer of HfO₂, less this stack's.", "check_against_measurements": "This method missed its check: for six elements, differences between mean shifts were 0.32 V off, where 0.25 was allowed and predicting no change gives 0.44. That supports a large change's direction, and not its size. The other quantities are unchecked. No measured shift was compared for Ge. No measured shift was compared for In.", "limits": "There is no silicon channel, gate metal or fixed charge, and the layer was put at the interface by hand. The potentials have no explicit long-range electrostatics. PET-MAD's energies favour large dipoles more than r²SCAN's do, so it probably exaggerates differences between layers. The slab's free faces can set its gap. The melt's height is fixed by an assumed volume for each oxide, which the added thickness mostly repeats.", "note": "This is one small glass. Its step scatters from glass to glass by 0.6 to 1.2 V, depending on the layer, so only the mean of many is a prediction. A state's shares are as the DFT code divides it among the atoms, and another division would give other shares.", "zero_of_the_shifts": "The blank only adds HfO₂ to HfO₂, which should shift nothing, yet its vacuum step lies 0.26 ± 0.05 V from that of the stack with no layer, for an unknown cause. So the zero of these shifts is unsure by about that much, and those from the blank were mostly more negative than the measured ones. This layer's mean shift is negative from the blank and positive from the stack with no layer, so the calculation doesn't show which way it moves a threshold.", "threshold_shift_of_all_cells_V": {"mean": -0.143, "standard_error": 0.076, "cells": 127, "mean_from_the_stack_with_no_layer": 0.118}, "r2SCAN": {"vacuum_step_hafnia_less_silica_eV": -2.769, "slab_gap_eV": 2.942, "highest_filled_state_shares": {"O": 0.96, "Si": 0.03, "Hf": 0.0, "In": 0.02, "Ge": 0.0}, "lowest_empty_state_shares": {"O": 0.55, "Si": 0.04, "Hf": 0.08, "In": 0.28, "Ge": 0.05}, "threshold_shift_V": 1.15, "largest_force_left_eV_per_angstrom": 0.084, "dopants": {"Ge": {"effective_coordination_number": 5.38, "oxygen_bond_angstrom": 1.876, "share_of_its_oxygens_on_Si": 0.27, "share_of_its_oxygens_on_Hf": 0.82}, "In": {"effective_coordination_number": 4.27, "oxygen_bond_angstrom": 2.097, "share_of_its_oxygens_on_Si": 0.68, "share_of_its_oxygens_on_Hf": 0.32}}, "Si_O_Si_bridges": 37, "oxygens_on_one_Si": 22, "O_O_bonds": 0}, "structure_from_the_learned_potentials": {"cell_angstrom": [10.5, 10.5, 29.0], "elements": "O O O O O O Si Si O Si Si O Si Si O O O Si O O O O O Si O Si O O O O O O Si O O Si Si Si O Si O O O O Si O O O Si O O Si Si Si O Si O O O Si O Si O O O Si O O O Si O O O Hf O Hf O O Hf O O O O O Hf Hf O O O O O O Hf O Hf O O O O Hf O O O O O O Hf Hf Hf Hf O O Hf O O O Hf Hf O O O Hf O O O Hf Hf Hf O Hf O O O Hf Hf O O Hf O O O O O Hf O O In In O In Ge O O O O In In In O O Ge O O O O", "tags": "010010110101110000001111100001100101110110010101000011100010001111111111211221122212122212112112111122211112121122222122212122222121121112112111111111111111111111111", "positions_angstrom": [[6.141, 8.973, 7.359], [0.808, 1.784, 15.27], [9.391, 1.949, 9.119], [10.166, 5.298, 6.313], [0.817, 7.627, 9.841], [6.963, 2.756, 8.472], [8.344, 3.21, 9.262], [3.258, 9.231, 14.407], [1.742, 6.793, 5.541], [4.278, 8.638, 10.55], [8.683, 5.002, 6.919], [9.217, 0.376, 11.224], [10.201, 2.946, 15.25], [6.764, 4.712, 14.671], [5.403, 3.307, 6.514], [3.148, 7.397, 7.718], [1.824, 9.548, 8.042], [3.17, 6.574, 6.313], [3.683, 3.306, 8.492], [4.172, 9.455, 9.108], [5.248, 7.375, 10.228], [0.198, 4.013, 16.428], [8.177, 3.428, 10.86], [3.181, 3.617, 10.064], [4.654, 9.824, 11.564], [0.199, 6.823, 6.064], [8.494, 9.266, 6.635], [4.538, 7.1, 5.585], [6.724, 8.22, 5.064], [3.76, 5.111, 10.415], [8.662, 3.18, 18.377], [7.877, 6.436, 6.698], [0.592, 8.653, 8.629], [1.594, 3.677, 10.405], [10.077, 9.801, 9.113], [9.056, 0.423, 9.594], [9.578, 9.474, 14.934], [8.578, 1.002, 16.743], [7.638, 0.006, 8.873], [7.509, 4.6, 11.807], [8.4, 10.227, 15.768], [3.407, 5.007, 6.565], [8.854, 4.558, 8.493], [0.859, 6.546, 12.299], [5.357, 8.448, 6.002], [5.543, 5.718, 14.674], [4.016, 9.436, 6.344], [1.126, 1.316, 12.082], [8.147, 7.855, 5.853], [7.968, 3.675, 6.234], [6.979, 1.038, 6.526], [7.304, 10.127, 7.347], [1.342, 7.757, 11.368], [5.168, 5.777, 9.98], [9.969, 10.393, 13.693], [4.506, 4.257, 7.48], [0.11, 7.644, 7.465], [5.345, 5.358, 8.394], [9.034, 7.996, 14.57], [3.329, 9.028, 7.793], [9.567, 7.525, 5.085], [6.842, 2.643, 6.862], [2.179, 4.306, 14.029], [7.353, 0.842, 17.813], [3.83, 2.53, 11.085], [0.02, 0.1, 12.173], [2.942, 7.948, 11.19], [5.24, 2.904, 18.126], [6.304, 5.12, 10.883], [4.936, 3.012, 16.464], [3.038, 0.234, 13.844], [4.462, 1.649, 15.85], [10.397, 3.674, 23.934], [1.693, 1.452, 19.845], [10.411, 0.086, 20.205], [10.395, 10.365, 22.409], [5.146, 9.246, 22.122], [6.949, 0.127, 20.212], [5.014, 6.843, 19.806], [5.145, 6.524, 21.922], [5.146, 3.995, 22.112], [6.894, 3.675, 23.932], [3.621, 4.013, 16.586], [8.645, 9.25, 22.116], [5.261, 1.478, 19.835], [6.896, 5.113, 22.402], [10.398, 6.481, 23.874], [10.393, 1.231, 23.886], [8.701, 8.553, 18.248], [1.645, 9.245, 22.117], [10.364, 5.382, 20.13], [3.177, 8.023, 19.998], [1.645, 7.772, 23.506], [6.762, 7.943, 19.801], [1.965, 5.025, 15.753], [8.646, 4.0, 22.12], [9.776, 0.791, 17.871], [10.425, 7.942, 20.003], [8.464, 5.773, 18.158], [6.626, 9.314, 18.248], [5.153, 1.274, 21.925], [8.646, 6.527, 21.92], [3.393, 8.921, 23.936], [2.947, 9.473, 16.112], [4.905, 0.096, 18.367], [3.514, 2.626, 20.077], [6.947, 4.244, 18.671], [1.646, 2.526, 23.511], [8.606, 6.962, 19.819], [5.145, 7.774, 23.509], [1.731, 5.295, 18.253], [1.752, 2.793, 18.312], [10.398, 5.111, 22.403], [3.396, 6.478, 23.878], [1.65, 6.522, 21.92], [10.394, 8.922, 23.933], [3.396, 10.359, 22.408], [0.054, 9.402, 18.463], [6.895, 6.481, 23.877], [6.896, 8.923, 23.935], [8.647, 1.28, 21.925], [3.407, 4.11, 18.708], [1.648, 3.993, 22.116], [4.695, 8.608, 14.276], [3.397, 3.672, 23.933], [3.397, 5.111, 22.403], [8.645, 7.777, 23.504], [5.147, 2.527, 23.507], [3.398, 1.23, 23.877], [8.637, 1.518, 19.714], [1.642, 1.273, 21.928], [6.973, 5.442, 20.277], [5.161, 5.418, 18.411], [6.896, 10.365, 22.41], [0.032, 3.983, 18.564], [1.371, 7.913, 17.922], [0.447, 6.526, 15.677], [8.646, 2.527, 23.511], [0.204, 9.267, 16.164], [10.438, 2.594, 20.058], [6.9, 1.232, 23.885], [3.349, 5.46, 20.264], [6.896, 2.729, 20.055], [1.556, 6.745, 19.725], [0.802, 9.246, 11.813], [3.002, 6.744, 16.142], [8.547, 6.986, 16.391], [9.812, 6.157, 13.608], [6.336, 3.662, 15.956], [2.538, 1.031, 15.799], [1.6, 7.976, 16.02], [8.53, 5.773, 12.118], [6.947, 3.966, 13.24], [4.721, 8.234, 18.205], [3.47, 0.123, 20.349], [1.175, 3.516, 12.373], [3.276, 0.776, 11.833], [5.008, 7.297, 15.785], [6.726, 7.987, 16.713], [1.923, 8.305, 14.243], [3.513, 9.478, 18.881], [8.193, 5.383, 15.125], [8.801, 2.287, 15.791], [2.001, 10.418, 18.404], [10.09, 3.722, 13.818]]}, "structure_after_r2SCAN": {"cell_angstrom": [10.5, 10.5, 29.0], "elements": "O O O O O O Si Si O Si Si O Si Si O O O Si O O O O O Si O Si O O O O O O Si O O Si Si Si O Si O O O O Si O O O Si O O Si Si Si O Si O O O Si O Si O O O Si O O O Si O O O Hf O Hf O O Hf O O O O O Hf Hf O O O O O O Hf O Hf O O O O Hf O O O O O O Hf Hf Hf Hf O O Hf O O O Hf Hf O O O Hf O O O Hf Hf Hf O Hf O O O Hf Hf O O Hf O O O O O Hf O O In In O In Ge O O O O In In In O O Ge O O O O", "tags": "010010110101110000001111100001100101110110010101000011100010001111111111211221122212122212112112111122211112121122222122212122222121121112112111111111111111111111111", "positions_angstrom": [[6.141, 8.973, 7.359], [1.122, 1.957, 15.057], [9.391, 1.949, 9.119], [10.166, 5.298, 6.313], [0.93, 7.639, 9.824], [6.963, 2.756, 8.472], [8.353, 3.205, 9.238], [3.622, 9.439, 14.254], [1.742, 6.793, 5.541], [4.394, 8.674, 10.531], [8.683, 5.002, 6.919], [9.271, 0.42, 11.205], [10.523, 3.128, 15.048], [7.073, 4.884, 14.562], [5.403, 3.307, 6.514], [3.148, 7.397, 7.718], [1.824, 9.548, 8.042], [3.17, 6.574, 6.313], [3.683, 3.306, 8.492], [4.172, 9.455, 9.108], [5.336, 7.396, 10.214], [0.523, 4.2, 16.216], [8.168, 3.448, 10.82], [3.098, 3.765, 9.97], [4.844, 9.9, 11.476], [0.199, 6.823, 6.064], [8.494, 9.266, 6.635], [4.538, 7.1, 5.585], [6.724, 8.22, 5.064], [3.676, 5.256, 10.315], [9.033, 3.396, 18.14], [7.877, 6.436, 6.698], [0.592, 8.653, 8.629], [1.508, 3.831, 10.246], [10.077, 9.801, 9.113], [9.059, 0.426, 9.582], [9.829, 9.628, 14.773], [8.903, 1.204, 16.542], [7.638, 0.006, 8.873], [7.518, 4.643, 11.713], [8.664, 10.36, 15.666], [3.407, 5.007, 6.565], [8.854, 4.558, 8.493], [1.059, 6.57, 12.264], [5.357, 8.448, 6.002], [5.863, 5.896, 14.541], [4.016, 9.436, 6.344], [1.302, 1.323, 11.866], [8.147, 7.855, 5.853], [7.968, 3.675, 6.234], [6.979, 1.038, 6.526], [7.304, 10.127, 7.347], [1.464, 7.817, 11.338], [5.155, 5.806, 9.96], [10.184, 10.641, 13.611], [4.506, 4.257, 7.48], [0.11, 7.644, 7.465], [5.345, 5.358, 8.394], [9.342, 8.156, 14.336], [3.329, 9.028, 7.793], [9.567, 7.525, 5.085], [6.842, 2.643, 6.862], [2.486, 4.351, 13.915], [7.687, 1.103, 17.623], [3.645, 2.78, 11.181], [0.142, 0.177, 12.053], [3.055, 8.067, 11.222], [5.563, 3.108, 17.947], [6.184, 5.051, 10.922], [5.285, 3.235, 16.298], [3.394, 0.438, 13.661], [4.853, 1.882, 15.633], [10.801, 3.957, 23.696], [2.076, 1.702, 19.609], [10.795, 0.353, 19.982], [10.799, 10.648, 22.17], [5.55, 9.529, 21.883], [7.354, 0.397, 20.009], [5.418, 7.079, 19.551], [5.549, 6.807, 21.684], [5.55, 4.278, 21.874], [7.297, 3.958, 23.693], [3.972, 4.23, 16.394], [9.049, 9.533, 21.878], [5.659, 1.694, 19.595], [7.299, 5.396, 22.164], [10.802, 6.764, 23.636], [10.797, 1.514, 23.647], [9.083, 8.795, 18.094], [2.048, 9.528, 21.879], [10.769, 5.644, 19.928], [3.595, 8.273, 19.744], [2.048, 8.055, 23.267], [7.132, 8.204, 19.555], [2.288, 5.228, 15.567], [9.05, 4.283, 21.881], [10.119, 1.004, 17.652], [10.826, 8.196, 19.802], [8.95, 5.967, 17.964], [7.04, 9.498, 17.939], [5.557, 1.557, 21.686], [9.049, 6.81, 21.681], [3.796, 9.204, 23.698], [3.248, 9.727, 15.927], [5.31, 0.292, 18.14], [3.891, 2.864, 19.874], [7.327, 4.46, 18.422], [2.049, 2.809, 23.272], [9.0, 7.221, 19.594], [5.549, 8.057, 23.27], [2.099, 5.524, 18.03], [2.124, 3.038, 18.092], [10.801, 5.394, 22.164], [3.8, 6.761, 23.639], [2.054, 6.805, 21.681], [10.798, 9.205, 23.694], [3.799, 10.642, 22.169], [0.435, 9.639, 18.254], [7.298, 6.764, 23.638], [7.3, 9.206, 23.696], [9.05, 1.562, 21.686], [3.77, 4.338, 18.512], [2.051, 4.276, 21.877], [5.078, 8.846, 14.19], [3.8, 3.955, 23.694], [3.8, 5.394, 22.164], [9.048, 8.06, 23.266], [5.551, 2.81, 23.268], [3.802, 1.513, 23.639], [9.015, 1.76, 19.486], [2.045, 1.556, 21.689], [7.368, 5.706, 20.023], [5.543, 5.643, 18.173], [7.3, 10.648, 22.171], [0.377, 4.242, 18.352], [1.757, 8.153, 17.723], [0.769, 6.734, 15.579], [9.05, 2.81, 23.273], [0.488, 9.422, 15.974], [10.817, 2.854, 19.828], [7.304, 1.515, 23.646], [3.743, 5.72, 20.034], [7.265, 2.993, 19.823], [1.948, 6.998, 19.484], [0.812, 9.249, 11.778], [3.337, 6.945, 15.924], [9.063, 7.131, 16.182], [9.88, 6.186, 13.311], [6.718, 3.92, 15.924], [2.91, 1.309, 15.538], [1.934, 8.178, 15.814], [8.475, 5.898, 11.918], [7.156, 4.017, 13.206], [5.109, 8.438, 17.904], [3.877, 0.368, 20.108], [1.491, 3.539, 12.257], [3.441, 0.838, 11.616], [5.369, 7.486, 15.659], [7.184, 8.065, 16.534], [2.297, 8.501, 14.053], [3.905, 9.714, 18.62], [8.53, 5.535, 14.938], [9.12, 2.46, 15.566], [2.375, 10.646, 18.209], [10.358, 3.886, 13.612]]}, "run_times": ["melt and quench of 2 cells with the learned potential PET-MAD, 64 runs (165 atoms): 2,403 to 6,592 s each on 4 vCPUs (AMD EPYC, Intel Xeon).", "r²SCAN relaxation, 128 runs (165 atoms): 144 to 1,420 s each on 16 vCPUs (AMD EPYC, Intel Xeon).", "HSE06 single point, 4 runs (165 atoms): 436 to 690 s each on 16 vCPUs (AMD EPYC, Intel Xeon)."]}